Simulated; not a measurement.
{"formula": "Li3PO4", "space_group": "Pmn2_1", "property": "point defect", "of": {"defect": "Mg on Li's site", "site": ["Li", "2a", 0, 0.1581, 0]}, "method": {"name": "r²SCAN supercell at one k-point, searched from several starting structures in PBEsol, corrected for its size, and set against HSE06's band edges", "program": "VASP 6.6.1, with our DFT code for the band edges and the permittivity, and pydefect 0.10.1 for the correction"}, "notes": ["Charges from +1 to −1 were calculated, in a supercell of 128 atoms whose images lie 11.4 Å apart. There, at one mean-value k-point, away from Γ, VASP relaxed twelve defect structures with PBEsol, and then, with r²SCAN, the best at each charge that the defect held. A relaxation stops, often at its first step in the second functional, once it is predicted to gain under 4 meV more in the first or 8 meV in the second, and that gain is counted. One that runs out of steps may have up to 50 meV left. The size correction (after Kumagai and Oba) uses a static permittivity of 5.0 to 5.7 by axis. Of two sites it is on the one that is lowest at a charge of +1, by 0.01 eV in PBEsol. Its other charges were started only there, and on another site its levels may differ.", "The remaining notes are on the crystal's structure and ground state.", "The gap in r²SCAN is typically 20 to 30% too narrow, by our tests."], "caution": "Some of these results are doubtful; see the notes after them.", "structure": {"cell": {"a": 6.086, "b": 5.213, "c": 4.83}, "sites": [["Li", "2a", 0, 0.1581, 0], ["Li", "4b", 0.2473, 0.3272, 0.5009], ["P", "2a", 0, 0.8254, 0.509], ["O", "2a", 0, 0.1065, 0.4072], ["O", "2a", 0, 0.8198, 0.8285], ["O", "4b", 0.2082, 0.6865, 0.4026]], "relaxed_in": "r²SCAN", "starting_structure": "a measured one from the Crystallography Open Database"}, "values": {"host_band_gap_eV": 8.01, "stable_charges": [1, 0, -1], "transition_levels": [{"charges": "+1/0", "above_valence_band_eV": 6.99, "below_conduction_band_eV": 1.02}, {"charges": "0/-1", "above_valence_band_eV": 7.97, "below_conduction_band_eV": 0.04}], "formation_energy_with_fermi_level_at_valence_band_top_eV": {"+1": -3.62, "0": 3.37, "-1": 11.34}, "formation_energy_with_fermi_level_in_mid_gap_eV": 0.39, "growth_for_these_energies": {"favours_the_defect": "most", "chemical_potentials_from_elements_at_0_K_eV": {"Mg": -2.01, "Li": -1.65}, "in_equilibrium_with": ["solid LiP₁₀ (structure by analogy)", "solid MgO from the Materials Project", "solid LiMgPO₄ from the Materials Project"]}, "unpaired_electrons": {"+1": 0, "0": 1, "-1": 0}, "capture_of_a_carrier": {"charge_before": 0, "captures": "hole", "zero_phonon_line_eV": 6.99, "relaxation_energy_eV": 1.46, "mean_phonon_energy_meV": 76, "huang_rhys_factor": 19.3, "classical_barrier_to_nonradiative_capture_eV": 5.22, "emission_peak_if_radiative_eV": 5.53, "emission_width_at_300_K_eV": 0.83}}, "ground_state": {"method": "r²SCAN", "program": "our DFT code", "energy_above_hull_meV_per_atom": 0, "magnetic_order": "none"}, "notes_on_the_results": {"notes": ["Aligned by the mean electrostatic potential, HSE06's valence-band top lies 0.87 eV below r²SCAN's, and its conduction-band bottom 0.32 eV above r²SCAN's, whose gap is 6.82 eV with the supercell's settings. Unless it is said below, a deep level stays put while those edges move, so its depth changes by that edge's shift.", "At a charge of +1, it has 4 O at 1.98 Å, where Li had 4 O at 1.95 to 2.01 Å. At a charge of 0, with one unpaired electron, it has 4 O at 2.06 Å, where Li had 4 O at 1.95 to 2.01 Å, and lies 0.3 Å off the site. At a charge of −1, it has 4 O at 2.13 to 2.16 Å, where Li had 4 O at 1.95 to 2.01 Å, and lies 0.3 Å off the site.", "At a charge of 0 the defect can capture a hole from the valence-band top, which frees 6.99 eV. The atoms then move, by 2.6 amu^½ Å in mass-weighted distance, and give 1.46 eV to phonons, so the emission peaks at 5.53 eV. Of that relaxation, 0.41 eV is the correction for the cell's size, mostly for the ions' polarisation beyond it. The motion and its forces are only those within the cell. By the forces that set off that motion, the phonons' mean energy is 76 meV, and so the Huang–Rhys factor is 19. That makes the band 0.78 eV wide at half its height in the cold, and 0.83 eV at 300 K. The two states' parabolas cross 5.2 eV up, which is the classical barrier to capture without light. Any error in HSE06's gap passes into these energies. Stiff modes rule the phonons' mean energy, so the Huang–Rhys factor is a lower bound. The hole is taken from its band's edge, though by this method it first traps itself in this crystal, by 0.95 eV, which would lower the zero-phonon line by as much. In our tests in GaN, this method's emission peaks were 0.15 to 0.9 eV too low.", "O₂ is taken as no richer than at 1000 K and 1 bar, and all else is at 0 K. With the Fermi level less than 3.62 eV above the valence-band top its energy is below zero, so it would form until it had pushed the Fermi level back.", "The level (0/−1) lies inside r²SCAN's own conduction band, and would leave the gap if it moved with that edge to HSE06's. The level (0/−1) lies so near the conduction-band bottom that the charge −1 may not be stable. Only the nearest neighbours are listed, so longer bonds may be left out. HSE06 often makes so wide a gap too narrow, by a few tenths of an eV or, in the widest, by over 2 eV, so levels may lie further from one edge or both than is given, and one just inside the true gap may be missed. The edges' error also passes into the formation energies of charged states, and of those with a shallow or localised carrier."], "on_the_method": {"known_error": "Twenty donors' levels were 0.15 eV from measured ones on average, but the seven deeper than 0.1 eV were 0.4 off and the worst 1.4; formation energies were 0.5 eV off for Schottky and Frenkel pairs, nearly all in halides, and a like calculation of neutral oxygen vacancies was 0.8 eV off."}}, "run_times": {"this_property": ["Our DFT code, r²SCAN single point (16 atoms, 72 k-points): 5 s on 4 vCPUs (AMD EPYC 9R45).", "Our DFT code, HSE06 single point with band energies (16 atoms, 36 k-points, bands at 4 k-points): 35 s on 16 vCPUs (AMD EPYC).", "Our DFT code, r²SCAN single point with band energies (16 atoms, 108 k-points, bands at 4 k-points): 9 s on 4 vCPUs (AMD EPYC).", "Our DFT code, r²SCAN DFPT Γ-point phonons, permittivity and Born charges with their ground state (16 atoms, 72 k-points, further k-points of its own for the field's response): 23 s on 16 vCPUs (AMD EPYC).", "pydefect, finite-size charge corrections, 13 runs: 1 to 3 s each on 4 vCPUs (AMD EPYC), summing to 25 s.", "Its runs, timed or not, include those on the perfect crystal, and any on an element, but not those behind its hull of competing phases."]}}